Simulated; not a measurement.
{"formula": "NdIr2", "space_group": "Fd-3m", "property": "relaxed structure and ground state", "method": {"name": "LDA", "program": "our DFT code", "in_general": "The crystal is relaxed with density functional theory in our DFT code, a plane-wave PAW code, using LDA, the local density approximation, with spin. DFT starts from a learned potential's guess (PET-MAD or PET-OMat) where that lies near the starting structure, and from the starting structure too where the guess goes far. A few collinear magnetic orders are tried wherever a moment survives, and the relaxation keeps the starting symmetry unless such an order lowers it. All this is at 0 K, for perfectly ordered crystals, without zero-point energy, spin–orbit coupling, a Hubbard U or long-range dispersion forces.", "caveats": ["Holding 4f in the core can leave false steps in formation energy against La and Lu, which keep it in the valence. We haven't measured them in LDA. A frozen 4f shell overstates the lanthanides' contraction. In our r²SCAN tests against measured cells, insulators' volumes were typically 2% too large with Pr or Nd and 1 to 2% too small with Dy to Tm, against 0.5% too large with Y, La or Lu.", "Its PAW files were made for PBE, and in tests two programs' LDA formation energies typically differed by 0.01 eV per atom, and by 0.02 in oxides.", "Our PAW files hold the 4f electrons of Nd in the core, as those of a trivalent ion, so its 4f moments and levels are left out unless a method treats that shell by name."]}, "notes": ["Nd is calculated as trivalent, with its 4f electrons held in the core, so their moment and levels are left out. Its PAW file is pslibrary's, regenerated by Quantum ESPRESSO 7.5's atomic code with an added f projector that was set by agreement with VASP.", "Holding 4f in the core can leave false steps in formation energy against La and Lu, which keep it in the valence. We haven't measured them in LDA. A frozen 4f shell overstates the lanthanides' contraction. In our r²SCAN tests against measured cells, insulators' volumes were typically 2% too large with Pr or Nd and 1 to 2% too small with Dy to Tm, against 0.5% too large with Y, La or Lu."], "values": {"volume_Å3_per_atom": 17.91, "density_g_per_cm3": 16.34, "formation_energy_eV_per_atom": -0.685, "band_gap_eV": 0.0, "magnetic_order_without_4f_moments": "none"}, "structure": {"origin_choice": 2, "cell": {"a": 7.547}, "sites": [["Nd", "8a", 0.125, 0.125, 0.125], ["Ir", "16d", 0.5, 0.5, 0.5]], "relaxed_in": "LDA", "starting_structure": "a measured one from the Crystallography Open Database", "before_relaxation": {"space_group": "Fd-3m", "origin_choice": 2, "cell": {"a": 7.605}, "sites": [["Nd", "8a", 0.125, 0.125, 0.125], ["Ir", "16d", 0.5, 0.5, 0.5]]}}, "measured": ["Measured at an unlisted temperature: a = 7.605 Å (Lawrence et al., Physical Review B 29, 568, 1984; COD 1538594). The relaxed volume is 2.3% smaller."], "notes_on_the_results": {"notes": ["Relaxed NdIr₂: space group Fd-3m, 6 atoms in the primitive cell, 17.91 Å³ per atom, 16.34 g/cm³", "Neighbours: Nd has 12 Ir at 3.13 Å and 4 Nd at 3.27 Å. Ir has 6 Ir at 2.67 Å and 6 Nd at 3.13 Å [icosahedron].", "Formation energy: −0.685 eV per atom, from double hcp Nd (space group P6_3/mmc) and fcc Ir (space group Fm-3m).", "Magnetism: no moments. No lower state came from starting with parallel spins. Nd's 4f moment is left out, since its 4f electrons are held in the core.", "Band gap (LDA): none, so it is a metal. The density of states at the Fermi level, averaged over about 0.1 eV, is 0.44 per eV per atom."]}, "run_times": {"this_calculation": ["Our DFT code, LDA single point, 5 runs (6 atoms): from 1 s (7×7×7 k-mesh, light settings) to 3 s (7×7×7 k-mesh, spin-polarised, light settings) on 4 vCPUs (AMD EPYC), summing to 11 s.", "Our DFT code, LDA relaxation (6 atoms, 7×7×7 k-mesh, 4 steps): 5 s on 4 vCPUs (AMD EPYC).", "Our DFT code, LDA single point with band energies (6 atoms, 432 k-points, bands at 72 k-points): 4 s on 4 vCPUs (AMD EPYC).", "Together these used 80 vCPU-seconds."]}}